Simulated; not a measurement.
{"formula": "Nb2VSe2S4", "space_group": "P3m1", "property": "orbital make-up of the electronic states", "method": {"name": "r²SCAN+rVV10, with Löwdin's projections of the states", "program": "our DFT code", "known_error": "In our tests on 61 crystals, our DFT code and VASP agreed within 0.05 eV on a centre and 1 point on a share nine times in ten, but another choice of orbitals often changes a share by 10 to 60% of itself, and typically moves a centre by 0.1 eV, or by 0.3 for an early metal's d and 0.7 for a metal's p."}, "notes": ["Our DFT code projects the states on free atoms' orbitals, made orthogonal by Löwdin's method, and our own script averages over energy, so counts and shares are approximate.", "A shell's centre is the mean energy of the middle 80% of its filled states, over all its element's atoms, and its marks are the means around their 10% and 90% points. Its count includes its share of the bonds, so a formally empty shell has one too.", "Energies are from the Fermi level, and states are counted down to −17 eV. A shell may have gaps between its marks, so its centre is a mean and needn't be a level. Weight in a distant band can pull a mark far out, and the centre too.", "Densities of states are of both spins, and are converged to about 5%, except beside narrow peaks and in dips. Those at the Fermi level are averaged over about 0.1 eV, so beside a steep edge they take in its tail.", "The rest of the states lies in shells that aren't named, such as most elements' outer s, or in no orbital, as between the atoms. Most metals' empty p shells aren't projected on, so their neighbours' counts and shares take in part of that weight.", "These states are calculated without spin–orbit coupling, which would split Se 4p.", "The remaining notes are on the crystal's structure and ground state.", "Without a U, r²SCAN+rVV10 can turn an insulating sulfide or selenide with moments into a metal, as r²SCAN did GaV₄S₈ in our tests, though most such metals had no gap in HSE06 either.", "r²SCAN+rVV10 can give a metal moments that are too large, or that the real one lacks, and can choose the wrong order."], "caution": "The crystal's structure or ground state is in some doubt; see the notes after the results.", "structure": {"cell": {"a": 3.34, "c": 19.221}, "sites": [["Nb", "1a", 0, 0, 0], ["Nb", "1b", "1/3", "2/3", 0.3204], ["V", "1a", 0, 0, 0.6468], ["Se", "1b", "1/3", "2/3", 0.5646], ["Se", "1b", "1/3", "2/3", 0.729], ["S", "1a", 0, 0, 0.2392], ["S", "1a", 0, 0, 0.4016], ["S", "1b", "1/3", "2/3", 0.0812], ["S", "1b", "1/3", "2/3", 0.9188]], "relaxed_in": "r²SCAN+rVV10", "starting_structure": "a calculated one from the Alexandria database"}, "values": {"filled_shells": {"Nb 4d": {"electrons_per_atom": 4.0, "centre_eV": null, "lower_mark_eV": null, "upper_mark_eV": -0.6}, "V 3d": {"electrons_per_atom": 3.8, "centre_eV": -2.02, "lower_mark_eV": -5.5, "upper_mark_eV": -0.5}, "Se 4p": {"electrons_per_atom": 4.4, "centre_eV": -2.84, "lower_mark_eV": -4.9, "upper_mark_eV": -0.9}, "S 3p": {"electrons_per_atom": 4.4, "centre_eV": -3.17, "lower_mark_eV": -5.2, "upper_mark_eV": -1.4}}, "states_at_the_fermi_level_per_eV_per_atom": 0.32, "mean_states_per_eV_per_atom_in_ranges_from_the_fermi_level": {"−1.5 to 0 eV": 0.57, "−0.3 to 0 eV": 0.21, "0 to 0.3 eV": 0.42, "0 to 1.5 eV": 0.33}, "shares_at_the_fermi_level_percent": {"Nb 4d": 73, "S 3p": 18, "V 3d": 2, "Se 4p": 1, "the rest": 6}, "states_at_the_fermi_level_per_eV_per_atom_of_its_element": {"Nb 4d": 1.03, "V 3d": 0.064, "Se 4p": 0.021, "S 3p": 0.13}}, "ground_state": {"method": "r²SCAN+rVV10", "program": "our DFT code", "energy_above_hull_meV_per_atom": 68, "magnetic_order": "ferromagnetic", "kind_of_order_is_decided_in_this_method": false}, "notes_on_the_results": {"notes": ["Part of Nb 4d lies far down, among the s bands, which pull its lower mark down to −9.3 eV, and can pull its centre too, which comes out at −3.34 eV, so neither is given as a value.", "Within 1.5 eV of the Fermi level the density of states, per eV and atom and averaged over about 0.1 eV, is highest (0.85) at −1.15 eV. Within 1.5 eV of the Fermi level it is lowest (0.17) at the upper end of that range.", "The remaining notes are on the crystal's structure and ground state.", "The magnetic order is undecided, since the lowest states are too close to rank with confidence."]}, "run_times": {"this_property": ["Our DFT code, r²SCAN+rVV10 single point with density of states (9 atoms, 432 k-points, 2,116-point k-mesh for the density of states, spin-polarised): 94 s on 16 vCPUs (AMD EPYC)."]}}